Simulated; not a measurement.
{"formula": "Ba2Pt3Sn4Ge", "space_group": "P-4m2", "property": "Mössbauer parameters", "of": {"nucleus": "119Sn"}, "method": {"name": "r²SCAN", "program": "dft", "known_error": "In our tests its isomer shifts missed 27 measured ones by 0.12 mm/s on average, and its splittings were typically a quarter off, and too large for tin(II)."}, "notes": ["The parameters are for atoms at rest. Velocities are for the γ ray of 23.87 keV. The splitting has the sign of eQVzz, for the excited level's tabulated quadrupole moment Q of −132 mb (Stone, IAEA, INDC(NDS)-0833, 2021). A site's number counts its element's sites in the structure's order.", "The isomer shift is against CaSnO₃ or SnO₂, from the density at the nucleus by a straight line that is fitted to the measured shifts of 27 sites. How well it ranks similar crystals hasn't been tested.", "Spin–orbit coupling is left out, which can move the gradients at and beside Pt and Sn. In our tests it moved some heavy elements' by next to nothing, and Bi's in Bi₂Se₃ by over half."], "structure": {"cell": {"a": 4.799, "c": 10.747}, "sites": [["Ba", "2g", 0, 0.5, 0.2455], ["Pt", "1a", 0, 0, 0], ["Pt", "2g", 0, 0.5, 0.62], ["Sn", "1c", 0.5, 0.5, 0.5], ["Sn", "1d", 0, 0, 0.5], ["Sn", "2g", 0, 0.5, 0.8699], ["Ge", "1b", 0.5, 0.5, 0]], "relaxed_in": "r²SCAN", "starting_structure": "a calculated one from the Alexandria database"}, "values": {"sites": {"Sn1": {"isomer_shift_mm_per_s": 1.81, "quadrupole_splitting_mm_per_s": 0.93, "Vzz_1e21_V_per_m2": -11.2, "asymmetry": 0, "Vzz_axis": "along c"}, "Sn2": {"isomer_shift_mm_per_s": 1.83, "quadrupole_splitting_mm_per_s": 0.73, "Vzz_1e21_V_per_m2": -8.8, "asymmetry": 0, "Vzz_axis": "along c"}, "Sn3": {"isomer_shift_mm_per_s": 1.98, "quadrupole_splitting_mm_per_s": -0.9, "Vzz_1e21_V_per_m2": 10.9, "asymmetry": 0.02, "Vzz_axis": "at right angles to c"}}, "mean_isomer_shift_mm_per_s": 1.9}, "ground_state": {"method": "r²SCAN", "program": "dft", "energy_above_hull_meV_per_atom": 40, "magnetic_order": "none"}, "notes_on_the_results": {"notes": ["By Löwdin's projections, Sn1's valence shell holds 1.40 s and 2.66 p electrons, of which the p orbital along the axis of Vzz holds 1.00 electrons, and the two across it 0.83 each on average; Sn2's valence shell holds 1.41 s and 2.64 p electrons, of which the p orbital along the axis of Vzz holds 0.97 electrons, and the two across it 0.84 each on average; Sn3's valence shell holds 1.38 s and 2.61 p electrons, of which the p orbital along the axis of Vzz holds 0.76 electrons, and the two across it 0.92 each on average. These counts move charge from anions to cations, so they compare only between sites with like neighbours, and to about 0.03 electron. In our tests an imbalance of under 0.2 electron followed the gradient poorly. In a few test crystals an s electron was worth about +3.6 mm/s of shift, and a p electron −0.4."]}, "run_times": {"this_property": ["r²SCAN single point with electric field gradients, 2 runs (10 atoms): 17 s (768 k-points) and 29 s (1,620 k-points) on 16 vCPUs (AMD EPYC).", "r²SCAN single point (10 atoms, 384 k-points): 47 s on 4 vCPUs (AMD EPYC).", "Together these used 15 vCPU-minutes."]}}